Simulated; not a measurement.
{"formula": "RbPdRhF6", "space_group": "Imma", "property": "effective masses", "method": {"name": "r²SCAN without spin–orbit coupling or phonons, as the bare bands' conductivity masses, averaged over each edge's carriers at 300 K", "program": "The DFT code and BoltzTraP2 26.3.1", "known_error": "We have no test on magnets or on bands as narrow as its holes', whose masses depend strongly on the functional, and whose real carriers often hop as small polarons."}, "notes": ["A carrier's mass is the harmonic mean over directions.", "The distance to the next band is the least at one k-point, among the states within 0.1 eV of the edge.", "The moments are held in their order, which a real crystal may have lost at 300 K. Another order, even of nearly the same energy, can halve or double a heavy mass.", "Values are capped at 50 mₑ. A heavier mass is only rough, and the interpolation's noise can make it far too light.", "Coordinates of k are in the reciprocal axes of the conventional cell.", "The remaining notes are on the crystal's structure and ground state.", "r²SCAN can choose the wrong magnetic order, or give one to a crystal that really has none."], "caution": "Some of these results are doubtful; see the notes after them.", "values": {"electron_mass_mₑ": 2.5, "electron_masses_by_direction_mₑ": {"along b": 0.86, "along c": "over 50", "along a": "over 50"}, "electron_density_of_states_mass_mₑ": 7.2, "effective_density_of_conduction_states_at_300_K_per_cm3": 4.9e+20, "conduction_bottom_at": "zone-boundary point k = (0.5, 0, 0.5)", "distance_to_the_next_conduction_band_of_its_spin_eV": 0.15, "hole_mass_mₑ": 7.6, "hole_masses_by_direction_mₑ": {"along a": 3.4, "along c": 14, "along b": 28}, "hole_density_of_states_mass_mₑ": 9.1, "effective_density_of_valence_states_at_300_K_per_cm3": 6.9e+20, "valence_top_at": "Γ", "distance_to_the_next_valence_band_of_its_spin_eV": 0.04}, "structure": {"cell": {"a": 7.474, "b": 7.463, "c": 10.558}, "sites": [["Rb", "4e", 0, 0.25, 0.6246], ["Pd", "4c", 0.25, 0.25, 0.25], ["Rh", "4a", 0, 0, 0], ["F", "4e", 0, 0.25, 0.3482], ["F", "4e", 0, 0.25, 0.9365], ["F", "16j", 0.193, 0.0257, 0.126]], "relaxed_in": "r²SCAN", "starting_structure": "a calculated one from the Alexandria database"}, "ground_state": {"method": "r²SCAN", "program": "dft", "energy_above_hull_meV_per_atom": 12, "magnetic_order": "antiferromagnetic"}, "notes_on_the_results": {"notes": ["Electrons, whose edge lies at the zone-boundary point k = (0.5, 0, 0.5): 0.86 mₑ along b, 50 along c and 96 along a, with a harmonic mean of 2.50. Their density-of-states mass, with all bands and valleys, is 7.23 mₑ. At the edge's own wavevector, the next band of its spin lies 0.24 eV higher. Among the states within 0.1 eV of the edge, that vertical distance falls to about 0.15 eV.", "HSE06 puts the conduction bottom at Γ, so the electrons' masses may differ from these.", "The gap of these bands, 1.47 eV, is well under HSE06's, 3.13, so their edges may be other states than the real ones, or have other shapes.", "The remaining notes are on the crystal's structure and ground state.", "Without a U, the gap in r²SCAN of a compound with moments on an open d shell can be several times too narrow."]}, "run_times": {"this_property": ["r²SCAN single point with band energies, 5 runs (18 atoms, 5×5×5 k-mesh, spin-polarised): from 23 s (bands at 57 k-points) to 73 s (bands at 320 k-points) on 16 vCPUs (Intel Xeon), summing to 4.2 min.", "BoltzTraP2, band interpolation and Boltzmann transport (18 atoms, 16 bands, 572 irreducible k-points): 9 s on 4 vCPUs (AMD EPYC).", "Together these used 68 vCPU-minutes."]}}